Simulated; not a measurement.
{"formula": "CaNiPdO4", "space_group": "Imma", "property": "Bader charges", "method": {"name": "r²SCAN+U (U = 2.4 eV on Ni), with Bader's analysis of the density", "program": "our DFT code", "known_error": "In our tests on over 100 crystals, our DFT code's and VASP's mean charges of an element differed by 0.01 e in the median, and by about 0.3 e at most, in perchlorates, where our DFT code's match a calculation with all the electrons."}, "notes": ["Sites are numbered by element in the order of the structure's list, and are given only where an element's atoms differ by 0.05 e or more.", "A Bader charge is not an oxidation state: in a salt it's usually smaller, and in an alloy it also counts how the atoms share the space.", "Our own script averages the atoms' charges, and gives any maximum of the density on a bond between two like atoms of a non-metal or metalloid to those atoms.", "The remaining notes are on the crystal's structure and ground state.", "In our tests on oxides of divalent Mn or Ni, the gap in r²SCAN with a U was mostly too narrow, by up to 1.8 eV.", "r²SCAN+U can choose the wrong magnetic order, or give one to a crystal that really has none."], "structure": {"cell": {"a": 6.092, "b": 6.129, "c": 9.197}, "sites": [["Ca", "4e", 0, 0.25, 0.6368], ["Ni", "4c", 0.25, 0.25, 0.25], ["Pd", "4a", 0, 0, 0], ["O", "8h", 0, 0.0265, 0.2183], ["O", "8i", 0.2149, 0.25, 0.0161]], "relaxed_in": "r²SCAN+U (U = 2.4 eV on Ni)", "starting_structure": "a calculated one from the Alexandria database"}, "values": {"mean_charges_e": {"Ca": 1.57, "Ni": 1.31, "Pd": 1.47, "O": -1.09}, "charges_of_unlike_sites_e": {"O1": -1.16, "O2": -1.02}, "mean_basin_volumes_Å3": {"Ca": 13.3, "Ni": 9.5, "Pd": 11.3, "O": 12.9}}, "ground_state": {"method": "r²SCAN+U", "program": "our DFT code", "energy_above_hull_meV_per_atom": 66, "magnetic_order": "antiferromagnetic"}, "run_times": {"this_property": ["Our DFT code, r²SCAN+U single point with Bader charges (28 atoms, 108 k-points, spin-polarised): 72 s on 16 vCPUs (AMD EPYC)."]}}